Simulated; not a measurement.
{"formula": "TaPNCl7", "space_group": "P2_1/c", "property": "effective masses", "method": {"name": "r²SCAN+rVV10 without spin–orbit coupling or phonons, as the bare bands' conductivity masses, averaged over each edge's carriers at 300 K", "program": "The DFT code and BoltzTraP2 26.3.1"}, "notes": ["A carrier's mass is the harmonic mean over directions.", "The distance to the next band is the least at one k-point, among the states within 0.1 eV of the edge.", "A density-of-states mass gives the effective density of states at 300 K, and can lie under the conductivity mass where a band isn't parabolic.", "Spin–orbit coupling on its heavy atoms can change the masses markedly.", "Values are capped at 50 mₑ. A heavier mass is only rough, and the interpolation's noise can make it far too light.", "Coordinates of k are in the reciprocal axes of the conventional cell.", "The remaining notes are on the crystal's structure and ground state.", "In a crystal of molecules, the gap in r²SCAN+rVV10 was typically 35 to 45% narrower than by G₀W₀ in our tests."], "caution": "Some of these results are doubtful; see the notes after them.", "values": {"electron_mass_mₑ": 25, "electron_masses_by_direction_mₑ": {"along b": 14, "at 8° from a": 30, "at 8° from the normal to the ab plane": "over 50"}, "electron_density_of_states_mass_mₑ": 17, "effective_density_of_conduction_states_at_300_K_per_cm3": 1.7e+21, "conduction_bottom_at": "zone-boundary point k = (0.5, 0.5, −0.5)", "distance_to_the_next_conduction_band_eV": 0.0, "hole_mass_mₑ": 9.4, "hole_masses_by_direction_mₑ": {"at 22° from [101]": 5.2, "along b": 9.5, "at 22° from [10−1]": "over 50"}, "hole_density_of_states_mass_mₑ": 8.5, "effective_density_of_valence_states_at_300_K_per_cm3": 6.2e+20, "valence_top_at": "zone-boundary point k = (0.5, 0, 0)", "distance_to_the_next_valence_band_eV": 0.0}, "structure": {"cell": {"a": 6.381, "b": 11.02, "c": 14.763, "beta": 103.84}, "sites": [["Ta", "4e", 0.0136, 0.0853, 0.1217], ["P", "4e", 0.374, 0.0727, 0.3231], ["N", "4e", 0.2262, 0.1161, 0.2297], ["Cl", "4e", 0.0705, 0.1071, 0.83], ["Cl", "4e", 0.0771, 0.2568, 0.0386], ["Cl", "4e", 0.2095, 0.0003, 0.4085], ["Cl", "4e", 0.2593, 0.5207, 0.5405], ["Cl", "4e", 0.2849, 0.6742, 0.3439], ["Cl", "4e", 0.4186, 0.0544, 0.6928], ["Cl", "4e", 0.4503, 0.705, 0.1066]], "relaxed_in": "r²SCAN+rVV10", "starting_structure": "a calculated one from the Materials Project"}, "ground_state": {"method": "r²SCAN+rVV10", "program": "dft", "energy_above_hull_meV_per_atom": 43, "magnetic_order": "none"}, "notes_on_the_results": {"notes": ["Electrons, whose edge lies at the zone-boundary point k = (0.5, 0.5, −0.5): 13.5 mₑ along b, 29.6 at 8° from a and 88 at 8° from the normal to the ab plane, with a harmonic mean of 25.1. Their density-of-states mass, with all bands and valleys, is 16.7 mₑ. Two bands meet at the edge, to within 5 meV.", "Holes, whose edge lies at the zone-boundary point k = (0.5, 0, 0): 5.17 mₑ at 22° from [101], 9.48 along b and 50 at 22° from [10−1], with a harmonic mean of 9.41. Their density-of-states mass, with all bands and valleys, is 8.46 mₑ. At the edge's own wavevector, the next band lies 0.11 eV lower. Among the states within 0.1 eV of the edge, that vertical distance falls to zero.", "HSE06 puts the conduction bottom at Γ, so the electrons' masses may differ from these.", "HSE06 puts the valence top at Γ, so the holes' masses may differ from these.", "A check of the slopes at some points suggests that the interpolation makes the holes about 9% too heavy."], "on_the_method": {"known_error": "We have no test on crystals of molecules or on bands as narrow as its electrons' and holes', whose masses depend strongly on the functional, and whose real carriers often hop as small polarons."}}, "run_times": {"this_property": ["r²SCAN+rVV10 single point with band energies, 6 runs (40 atoms, 12 k-points): from 6 s (bands at 1 k-point) to 1.9 min (bands at 156 k-points) on 16 vCPUs, summing to 6.5 min.", "BoltzTraP2, band interpolation and Boltzmann transport (40 atoms, 26 bands, 206 irreducible k-points): 6 s on 4 vCPUs (AMD EPYC).", "Together these used 1.7 vCPU-hours."]}}